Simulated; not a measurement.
{"formula": "Pd9AuSn2", "space_group": "P4/mmm", "property": "Mössbauer parameters", "of": {"nucleus": "197Au"}, "method": {"name": "r²SCAN", "program": "dft", "known_error": "Those of linear gold(I) were 11 to 38% too small, and those of square-planar gold(III) up to 1.9 mm/s off, most of all where the measured one is near zero."}, "notes": ["Spin–orbit coupling is left out, which can move the gradients at and beside Au and Sn. In our tests it moved some heavy elements' by next to nothing, and Bi's in Bi₂Se₃ by over half."], "values": {"sites": {"Au": {"isomer_shift_mm_per_s": null, "quadrupole_splitting_mm_per_s": 0.28, "Vzz_1e21_V_per_m2": 2.62, "asymmetry": 0, "Vzz_axis": "along c"}}}, "structure": {"cell": {"a": 4.009, "c": 11.847}, "sites": [["Pd", "1a", 0, 0, 0], ["Pd", "2e", 0, 0.5, 0.5], ["Pd", "2g", 0, 0, 0.3341], ["Pd", "4i", 0, 0.5, 0.1675], ["Au", "1c", 0.5, 0.5, 0], ["Sn", "2h", 0.5, 0.5, 0.3297]], "relaxed_in": "r²SCAN", "starting_structure": "a calculated one from the Alexandria database"}, "ground_state": {"method": "r²SCAN", "program": "dft", "energy_above_hull_meV_per_atom": 24, "magnetic_order": "none"}, "notes_on_the_results": {"notes": ["The parameters are for atoms at rest. Velocities are for the γ ray of 77.3 keV. The splitting has the sign of eQVzz, for the ground level's tabulated quadrupole moment Q of +547 mb (Stone, IAEA, INDC(NDS)-0833, 2021).", "At Au the isomer shift comes out as +1.35 mm/s.", "By Löwdin's projections in the DFT code, Au's d orbitals hold 9.69 electrons, and dxy + dx²−y² − (dxz + dyz)/2 − dz² is 0.00, with z along the axis of Vzz. These counts move charge from anions to cations, so they compare only between sites with like neighbours, and to about 0.03 electron. A positive imbalance makes Vzz more positive, but uneven p orbitals, which aren't counted, often outweigh it.", "The isomer shift is against a source in Pt, from the density at the nucleus by a straight line that is fitted to the measured shifts of 12 sites. It misses those by nearly a fifth of their range, so the shift isn't given as a value."]}, "run_times": {"this_property": ["r²SCAN single point with electric field gradients (12 atoms, 968 k-points): 41 s on 4 vCPUs (Intel Xeon).", "r²SCAN single point with electric field gradients on a coarser k-mesh as a check (12 atoms, 432 k-points): 37 s on 4 vCPUs (Intel Xeon).", "r²SCAN single point (12 atoms, 432 k-points): 41 s on 4 vCPUs (Intel Xeon).", "Together these used 7.9 vCPU-minutes."]}}